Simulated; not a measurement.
{"formula": "YCoTeO6", "space_group": "P-31c", "property": "spin–orbit splittings at the band edges", "method": {"name": "r²SCAN with spin–orbit coupling", "program": "dft", "known_error": "In our tests on 11 semiconductors with no atom heavier than tellurium, r²SCAN's split-off energies were typically 5% under the measured ones (in Carrier and Wei, arXiv:cond-mat/0403409), while its gaps are usually too narrow, and its spin splittings have had only one test against measurement (Sakano et al., arXiv:1205.3005)."}, "notes": ["The bands, and so the gap, were made self-consistent with spin–orbit coupling, with no atom moved.", "The crystal has an inversion, which with time reversal keeps every level twofold, so no band's spins are split.", "Coordinates of k are in the reciprocal axes of the conventional cell.", "The remaining notes are on the crystal's structure and ground state.", "In a compound of low-spin Fe, Co or Ni without moments, the gap in r²SCAN+U can be too wide as well as too narrow."], "structure": {"cell": {"a": 5.005, "c": 9.824}, "sites": [["Y", "2b", 0, 0, 0], ["Co", "2c", "1/3", "2/3", 0.25], ["Te", "2d", "2/3", "1/3", 0.25], ["O", "12i", 0.0021, 0.3646, 0.1418]], "relaxed_in": "r²SCAN+U (U = 2.3 eV on Co)", "starting_structure": "a guess, made by putting other elements into another crystal's structure, and relaxing or resizing it with learned potentials"}, "values": {"r²SCAN_gap_without_the_coupling_eV": 2.36, "r²SCAN_gap_with_the_coupling_eV": 2.36, "valence_top_at": "near k = (0.52, −0.04, 0.31)", "conduction_bottom_at": "near k = (0.27, 0.23, 0.44)", "valence_spin_splitting_meV": 0, "valence_spin_splitting_coefficient_α_eV_Å": 0, "conduction_spin_splitting_meV": 0, "conduction_spin_splitting_coefficient_α_eV_Å": 0}, "ground_state": {"method": "r²SCAN+U", "program": "dft", "energy_above_hull_meV_per_atom": 0, "magnetic_order": "none"}, "notes_on_the_results": {"notes": ["Without the coupling, neither edge is a threefold level that lies clear of the other bands, so no split-off energy is given."]}, "run_times": {"this_property": ["r²SCAN single point, 2 runs (18 atoms): 9 s (48 k-points) and 15 s (256 k-points) on 4 vCPUs (AMD EPYC).", "r²SCAN single point with band energies, 3 runs (18 atoms, 48 k-points): from 11 s (bands at 21 k-points) to 18 s (bands at 53 k-points) on 4 vCPUs (AMD EPYC), summing to 41 s.", "r²SCAN+SOC single point with band energies (18 atoms, 48 k-points, with a search for the band edges over many further k-points): 15 s on 16 vCPUs (AMD EPYC).", "Together these used 8.3 vCPU-minutes."]}}